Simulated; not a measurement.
{"formula": "Rb2TlUTe4", "space_group": "P2/m", "property": "Bader charges", "method": {"name": "r²SCAN+rVV10, with Bader's analysis of the density", "program": "our DFT code", "known_error": "In our tests on over 100 crystals, our DFT code's and VASP's mean charges of an element differed by 0.01 e in the median, and by about 0.3 e at most, in perchlorates, where our DFT code's match a calculation with all the electrons."}, "notes": ["Sites are numbered by element in the order of the structure's list, and are given only where an element's atoms differ by 0.05 e or more.", "A Bader charge is not an oxidation state: in a salt it's usually smaller, and in an alloy it also counts how the atoms share the space.", "Our own script averages the atoms' charges, and gives any maximum of the density on a bond between two like atoms of a non-metal or metalloid to those atoms.", "Electrons between the atoms, as in an electride, count as an atom's unless the density has a maximum there.", "The values leave out spin–orbit coupling.", "The remaining notes are on the crystal's structure and ground state.", "A partly filled 5f shell has several states in r²SCAN, and a calculation can end in one that is up to 0.1 eV per atom above the lowest, with another gap and another ranking of the magnetic orders. In our tests, r²SCAN's volumes for metals with moments on uranium ran from 4% too small to 7% too large.", "DFT can miss strong correlation in the 5f bands of uranium, so the real states at the Fermi level may be quite different.", "r²SCAN+rVV10 can give a metal moments that are too large, or that the real one lacks, and can choose the wrong order."], "caution": "The crystal's structure or ground state is in some doubt; see the notes after the results.", "values": {"mean_charges_e": {"Rb": 0.78, "Tl": 0.47, "U": 1.78, "Te": -0.95}, "charges_of_unlike_sites_e": {"Te1": -0.89, "Te2": -1.01}, "mean_basin_volumes_Å3": {"Rb": 30.6, "Tl": 29.6, "U": 23.1, "Te": 49.2}}, "structure": {"cell": {"a": 8.177, "b": 4.58, "c": 8.696, "beta": 107.17}, "sites": [["Rb", "1a", 0, 0, 0], ["Rb", "1e", 0.5, 0.5, 0], ["Tl", "1f", 0, 0.5, 0.5], ["U", "1g", 0.5, 0, 0.5], ["Te", "2m", 0.2613, 0, 0.7019], ["Te", "2n", 0.285, 0.5, 0.2992]], "relaxed_in": "r²SCAN+rVV10", "starting_structure": "a calculated one from the Alexandria database"}, "ground_state": {"method": "r²SCAN+rVV10", "program": "our DFT code", "energy_above_hull_meV_per_atom": 42, "magnetic_order": "antiferromagnetic", "kind_of_order_is_decided_in_this_method": false}, "notes_on_the_results": {"notes": ["The remaining notes are on the crystal's structure and ground state.", "The ground state's moments on uranium are the spins alone, without the orbital moments that spin–orbit coupling brings. The real moments on uranium, and their order, may be quite different, and in many such metals they vanish.", "The magnetic order is undecided, since the lowest states are too close to rank with confidence."]}, "run_times": {"this_property": ["Our DFT code, r²SCAN+rVV10 single point with Bader charges (16 atoms, 144 k-points, spin-polarised): 3.0 min on 16 vCPUs (Intel Xeon)."]}}